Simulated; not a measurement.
{"formula": "Mn2NiPtSb2", "space_group": "R3m", "property": "relaxed structure and formation energy", "method": {"name": "r²SCAN", "program": "our DFT code", "known_error": "On magnetic metals in our tests, it missed measured formation enthalpies by 0.08 eV per atom and volumes by 2% on average. Its competing phases and elements may have used any of our builds. Put on one zero, their energies agreed within 0.13 meV per atom in nine of ten, but about one magnetic run in fifty ended in another state."}, "notes": ["A learned potential took the relaxation's first steps, and DFT finished it. No distortion of lower symmetry was looked for, except any that an order of spins or orbitals brings, so the crystal may be unstable against one.", "The values with spin–orbit coupling rest on a further run, with no atom moved and the spins started along c. All the others leave it out. In our tests on six compounds, our DFT code and VASP differed by 0.01 eV per atom on average in the coupling's effect on the formation energy.", "The hull is built from a list of measured and predicted phases of these elements, in the same method. Most of those were relaxed by a learned potential and then loosely by DFT, which in a few left the potential's cell as it was.", "In our tests the cohesive energies of 22 transition metals missed by 0.4 eV per atom on average, and a compound carries its elements' errors in proportion.", "The states at the Fermi level are averaged over about 0.1 eV.", "A label such as Mn1 counts that element's sites, in the structure's order.", "Our list of phases has no other structure of this formula, so none was compared.", "The relaxed crystal is itself among the listed phases, one from the Materials Project.", "r²SCAN can give a metal moments that are too large, or that the real one lacks, and can choose the wrong order.", "r²SCAN's large moments on Mn made several metals' volumes over 5% too large in our tests."], "values": {"formation_energy_eV_per_atom": -0.482, "energy_above_hull_meV_per_atom": 11, "cohesive_energy_eV_per_atom": 4.13, "band_gap_eV": 0.0, "states_at_fermi_level_per_eV_per_atom": 0.31, "unenhanced_sommerfeld_coefficient_mJ_per_K2_per_mol_of_atoms": 0.73, "density_g_per_cm3": 9.08, "volume_Å3_per_atom": 18.52, "magnetic_order": "ferromagnetic", "kind_of_order_is_decided_in_this_method": true, "net_moment_μB_per_formula_unit": 8.24, "formation_energy_with_spin_orbit_eV_per_atom": -0.472, "band_gap_with_spin_orbit_eV": 0.0, "states_at_fermi_level_with_spin_orbit_per_eV_per_atom": 0.31, "dimensions_of_bonding": 3, "is_polar": true, "nearest_neighbours_Å": {"Mn–Ni": 2.53, "Ni–Sb": 2.53, "Mn–Pt": 2.65}, "neighbours": {"Mn1": "1 Ni at 2.53 Å, 3 Pt at 2.65 Å and 6 Sb (3 at 3.02 and 3 at 3.16 Å)", "Mn2": "3 Ni at 2.60 Å, 1 Pt at 2.72 Å and 6 Sb (3 at 2.94 and 3 at 3.00 Å)", "Ni": "4 Sb (1 at 2.53 and 3 at 2.59 Å) and 4 Mn (1 at 2.53 and 3 at 2.60 Å)", "Pt": "4 Mn (3 at 2.65 and 1 at 2.72 Å) and 4 Sb (3 at 2.66 and 1 at 2.71 Å)", "Sb1": "1 Ni at 2.53 Å, 3 Pt at 2.66 Å and 6 Mn (3 at 3.00 and 3 at 3.16 Å)", "Sb2": "3 Ni at 2.59 Å, 1 Pt at 2.71 Å and 6 Mn (3 at 2.94 and 3 at 3.02 Å)"}, "lowest_mixture_of_other_formulas": [{"formula": "MnNiSb", "space_group": "F-43m", "share_of_atoms": 0.5, "formation_energy_eV_per_atom": -0.38, "structure_is_from": "the Materials Project"}, {"formula": "MnPtSb", "space_group": "F-43m", "share_of_atoms": 0.5, "formation_energy_eV_per_atom": -0.607, "structure_is_from": "the Materials Project"}], "energy_above_that_mixture_meV_per_atom": 11}, "structure": {"cell": {"a": 4.27, "c": 21.103}, "sites": [["Mn", "3a", 0, 0, 0], ["Mn", "3a", 0, 0, 0.4919], ["Ni", "3a", 0, 0, 0.1198], ["Pt", "3a", 0, 0, 0.6207], ["Sb", "3a", 0, 0, 0.2395], ["Sb", "3a", 0, 0, 0.7492]], "relaxed_in": "r²SCAN", "before_relaxation": {"source": "a calculated one from the Materials Project", "space_group": "R3m", "cell": {"a": 4.278, "c": 20.949}, "sites": [["Mn", "3a", 0, 0, 0], ["Mn", "3a", 0, 0, 0.492], ["Ni", "3a", 0, 0, 0.1199], ["Pt", "3a", 0, 0, 0.6218], ["Sb", "3a", 0, 0, 0.2403], ["Sb", "3a", 0, 0, 0.7507]]}}, "notes_on_the_results": {"notes": ["The formation energy is relative to antiferromagnetic δ-Mn (lower in r²SCAN than its usual form), ferromagnetic fcc Ni, fcc Pt and rhombohedral Sb."]}, "run_times": {"relaxation_and_ground_state": ["Our DFT code, r²SCAN single point, 8 runs (spin-polarised): from 14 s (6 atoms, 500 k-points, light settings) to 97 s (12 atoms, 432 k-points) on 4 vCPUs, summing to 4.4 min.", "Our DFT code, r²SCAN single point (12 atoms, 250 k-points, spin-polarised, light settings): 3 s on one H100 GPU.", "Our DFT code, r²SCAN single point, 6 runs (spin-polarised): from 7 s (12 atoms, 256 k-points, light settings) to 60 s (24 atoms, 150 k-points, light settings) on 16 vCPUs, summing to 2.4 min.", "Our DFT code, r²SCAN relaxation, 3 runs (spin-polarised, 5 steps): from 34 s (6 atoms, 392 k-points) to 2.5 min (12 atoms, 168 k-points) on 4 vCPUs (Intel Xeon), summing to 3.8 min.", "Our DFT code, r²SCAN single point with band energies (6 atoms, 864 k-points, bands at 213 k-points, spin-polarised): 1.9 min on 4 vCPUs (Intel Xeon Platinum 8375C).", "Our DFT code, r²SCAN single point with density of states (6 atoms, 196 k-points, 1,568-point k-mesh for the density of states, spin-polarised): 28 s on 4 vCPUs (Intel Xeon 6975P-C).", "Our DFT code, r²SCAN+SOC single point with density of states (6 atoms, 196 k-points, 1,568-point k-mesh for the density of states): 39 s on 16 vCPUs (AMD EPYC).", "Together these used 90 vCPU-minutes and 3 s of an H100."]}}